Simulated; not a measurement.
{"formula": "Sc2Cr4Al3C3", "space_group": "C2/c", "property": "surface energy and work function", "of": {"face": "(0 0 1)", "terminations": ["Sc, with 2 Cr at 0.46 Å beneath it as cut", "3 Al, with Sc at 1.79 Å beneath it as cut"]}, "method": {"name": "r²SCAN on a slab", "program": "dft", "known_error": "In our r²SCAN tests on four faces of Fe and Ni, work functions were 0.25 to 1.0 eV too low, and Fe's mean surface energy matched measurement; other magnets' are untested."}, "notes": ["The slab was started in the crystal's magnetic order, and no other was tried at the face.", "The surface stress is rough: in our test on one face of a metal, it went from 0.8 to 1.9 N/m with the mesh and the thickness.", "The moments are sizes, for each element's outermost atoms, however deep those lie. Each is within a sphere whose radius is about 0.4 of its atom's shortest bond, so a change in that bond at the face changes the value by that alone.", "The cut breaks 25.2 Cr–Al (2.70 to 2.74 Å), 25.2 Sc–Al (3.09 to 3.26 Å) and 4.2 Sc–Sc (3.58 Å) bonds per nm², for the two new faces together.", "The slab's two sides differ, so its energy and stress are their means, and any pair of numbers is in the order of the terminations.", "The slab is bare and stoichiometric. A learned potential (PET-OMat) chose its cut and starting positions, from which r²SCAN relaxed it, with its middle held. A reconstruction may have been missed, and no other thickness was tried.", "The remaining notes are on the crystal's structure and ground state.", "r²SCAN can give a metal moments that are too large, or that the real one lacks, and can choose the wrong order."], "structure": {"cell": {"a": 9.067, "b": 5.243, "c": 13.227, "beta": 103.43}, "sites": [["Sc", "8f", 0.0422, 0.0799, 0.889], ["Cr", "8f", 0.1083, 0.4057, 0.0749], ["Cr", "8f", 0.2306, 0.4213, 0.4251], ["Al", "4e", 0, 0.4258, 0.25], ["Al", "8f", 0.2456, 0.1605, 0.2508], ["C", "4c", 0.25, 0.25, 0], ["C", "8f", 0.087, 0.2614, 0.4998]], "relaxed_in": "r²SCAN", "starting_structure": "a calculated one from the Open Quantum Materials Database", "slab": {"atoms": 24, "thickness_A": 12.9, "surface_cell": {"a": 5.24, "b": 5.24, "gamma": 119.9}}}, "values": {"mean_surface_energy_J_per_m2": 1.86, "work_function_eV": [3.61, 4.68], "mean_tensile_surface_stress_averaged_over_directions_N_per_m": -0.5, "outer_atoms_move_out_from_slab_middle_A": [{"Sc": -0.08}, {"Al": -0.02}], "moment_within_spheres_of_topmost_atoms_μB": [{"Cr": 2.22}, {"Cr": 1.44}], "their_moment_within_spheres_in_the_crystal_μB": [{"Cr": 1.38}, {"Cr": 1.38}]}, "ground_state": {"method": "r²SCAN", "program": "dft", "energy_above_hull_meV_per_atom": 0, "magnetic_order": "antiferromagnetic"}, "run_times": {"this_property": ["The learned potential PET-OMat, first guess at the structure, which DFT may not use (24 atoms): 13 s on 4 vCPUs (AMD EPYC).", "The learned potential PET-OMat, screening and relaxations of candidate slabs, 3 runs (at most 96 atoms): from 53 s (1 face) to 3.5 min (15 faces) on 16 vCPUs, summing to 5.4 min.", "r²SCAN relaxation in a fixed cell, 5 runs (spin-polarised, cell with vacuum): from 2.0 min (24 atoms, 49 k-points, 5 steps) to 15 min (72 atoms, 21 k-points, 10 steps) on 16 vCPUs (Intel Xeon), summing to 47 min.", "r²SCAN single point, 8 runs (spin-polarised): from 3.8 min (24 atoms, 121 k-points, cell with vacuum) to 14 min (72 atoms, 55 k-points, cell with vacuum) on 16 vCPUs (Intel Xeon), summing to 70 min.", "Together these used 33 vCPU-hours.", "These runs were for 5 cuts of its faces together."]}}